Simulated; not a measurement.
{"formula": "Ag3CuIn4Te8", "space_group": "P-4", "property": "lattice thermal conductivity", "of": {"temperature_K": 300}, "method": {"name": "the phonons' Boltzmann equation with three-phonon, four-phonon and isotope scattering, and wave-like tunnelling between branches, on forces from r²SCAN+rVV10", "program": "The DFT code, phono3py 4.13 and FourPhonon 1.3, with our own scripts for the force constants", "known_error": "In our test of r²SCAN near 300 K on 44 crystals that are bonded in three dimensions, it lay typically 13% above single crystals' measured values and 50% above polycrystals', and one in ten was off by a factor of 2."}, "notes": ["Ag and Cu are ordered here on sites with like surroundings, over which a real sample may mix them at random. The conductivity is the ordered model's. Scattering by disorder is left out, so the disordered alloy's may be several times lower, above all where it mixes unlike masses.", "The conductivity is a mean over directions, for the perfect lattice as it is at 0 K, whether or not that survives to this temperature.", "The force constants were fitted to the forces in 86 randomly displaced supercells, with Born charges found by perturbation theory with r²SCAN.", "The strongest bonds set the cubic forces' share, which says little of a loosely held atom.", "The carriers' medians are weighted by the heat that each mode carries, and that of the free path needn't be the product of the other two. These medians follow whichever modes still carry the heat, so more scattering can raise them.", "Branches are counted from the lowest at each wavevector.", "The phonons' mesh has 405 wavevectors, and a listed mode's share of the heat is that of all its equivalent wavevectors together. The modes nearest Γ also stand for the longer waves that the mesh misses, so their shares, and those of the lowest frequencies, depend on the mesh. The four-phonon rates are sampled at random, so the lifetime and share of a mode that is scattered mostly that way can be far off.", "Tunnelling between branches is in the conductivity, and is left out of the shares of the heat and of the medians.", "An element's sites are numbered in the order in which the structure lists them.", "Wavevectors q are in the reciprocal axes of the conventional cell.", "The values leave out spin–orbit coupling.", "The remaining notes are on the crystal's structure and ground state.", "The ground state's two gaps alone don't show whether spin–orbit coupling has inverted the bands.", "r²SCAN+rVV10 puts Cu's and Ag's filled d levels too high, so such a compound's gap is typically 0.6 to 1.1 eV too narrow, and can close.", "With spin–orbit coupling a gap in r²SCAN+rVV10 is usually too narrow, unless the bands are inverted, so it needn't be nearer the real one than the gap without."], "structure": {"cell": {"a": 6.39, "c": 12.734}, "sites": [["Ag", "1a", 0, 0, 0], ["Ag", "2g", 0, 0.5, 0.2578], ["Cu", "1d", 0.5, 0.5, 0.5], ["In", "1b", 0, 0, 0.5], ["In", "1c", 0.5, 0.5, 0], ["In", "2g", 0, 0.5, 0.7464], ["Te", "4h", 0.2424, 0.2506, 0.1276], ["Te", "4h", 0.2641, 0.7336, 0.3834]], "relaxed_in": "r²SCAN+rVV10", "starting_structure": "a calculated one from the Materials Project"}, "values": {"conductivity_W_per_m_K": 1.7, "conductivity_by_axis_W_per_m_K": {"a": 1.8, "b": 1.8, "c": 1.5}, "isotopically_pure_conductivity_W_per_m_K": 1.7, "conductivity_in_100_nm_grains_W_per_m_K": 0.96, "conductivity_by_axis_within_one_100_nm_grain_W_per_m_K": {"a": 1.0, "b": 1.0, "c": 0.86}, "frequency_below_which_heat_is_carried_in_100_nm_grains_cm-1": {"50%": 28, "90%": 75}, "percent_of_heat_by_the_lowest_three_branches_in_100_nm_grains": 47, "lattice_thermal_diffusivity_mm2_per_s": 1.3, "isochoric_heat_capacity_MJ_per_m3_K": 1.24, "heat_carriers": {"median_free_path_nm": 84, "median_speed_km_per_s": 1.5, "median_lifetime_ps": 61, "percent_of_heat_capacity_that_carries_half_the_heat": 0.45}, "frequency_below_which_heat_is_carried_cm-1": {"50%": 18, "90%": 66}, "percent_of_heat_by_frequency_cm-1": {"0 to 10": 10, "10 to 20": 49, "20 to 30": 13, "30 to 40": 6, "40 to 50": 6, "50 to 60": 3, "60 to 70": 3, "70 to 80": 3, "over 80": 5}, "percent_of_heat_by_branch": {"1": 30, "2": 24, "3": 14, "4": 1, "5": 4, "6": 1, "7 to 48": 26}, "modes_that_carry_the_most_heat": [{"branch": 3, "at": "q = (1/9, 0, 0)", "equivalent_wavevectors": 4, "frequency_cm-1": 18, "speed_km_per_s": 3.1, "lifetime_ps": 78, "percent_of_heat": 7.2}, {"branch": 2, "at": "q = (1/9, 0, 0)", "equivalent_wavevectors": 4, "frequency_cm-1": 10, "speed_km_per_s": 1.7, "lifetime_ps": 200, "percent_of_heat": 5.9}, {"branch": 1, "at": "q = (1/9, 0, 0)", "equivalent_wavevectors": 4, "frequency_cm-1": 10, "speed_km_per_s": 1.7, "lifetime_ps": 190, "percent_of_heat": 5.3}, {"branch": 3, "at": "q = (0, 0, 1/5)", "equivalent_wavevectors": 2, "frequency_cm-1": 16, "speed_km_per_s": 3.1, "lifetime_ps": 110, "percent_of_heat": 4.7}, {"branch": 1, "at": "q = (1/9, 0, 1/5)", "equivalent_wavevectors": 8, "frequency_cm-1": 9, "speed_km_per_s": 1.2, "lifetime_ps": 200, "percent_of_heat": 4.7}, {"branch": 2, "at": "q = (1/9, 0, 1/5)", "equivalent_wavevectors": 8, "frequency_cm-1": 15, "speed_km_per_s": 1.7, "lifetime_ps": 95, "percent_of_heat": 4.5}, {"branch": 2, "at": "q = (1/9, 1/9, 1/5)", "equivalent_wavevectors": 8, "frequency_cm-1": 14, "speed_km_per_s": 1.3, "lifetime_ps": 110, "percent_of_heat": 2.7}, {"branch": 1, "at": "q = (1/9, 1/9, 1/5)", "equivalent_wavevectors": 8, "frequency_cm-1": 12, "speed_km_per_s": 1.2, "lifetime_ps": 100, "percent_of_heat": 2.2}], "heat_capacity_weighted_anharmonic_linewidth_percent_of_frequency": 3.7, "cubic_forces_at_classical_thermal_displacements_percent_of_harmonic": 24, "four_phonon_percent_of_heat_carrying_phonons_scattering": 25, "tunnelling_percent_of_conductivity": 7}, "ground_state": {"method": "r²SCAN+rVV10", "program": "dft", "energy_above_hull_meV_per_atom": 5, "magnetic_order": "none"}, "notes_on_the_results": {"notes": ["The conductivity would be 35% higher without four-phonon scattering, and 1% lower in the relaxation-time approximation.", "Our own correction for the longest sound waves, which phono3py's mesh samples poorly, gives 17% of the conductivity.", "The grains' walls are taken to scatter every phonon. The conductivity in grains includes 0.13 W/(m K) of tunnelling, which was calculated again with the walls' scattering added to the modes' widths. The values by axis within one grain include tunnelling.", "Tunnelling isn't calculated again for the mean values without four-phonon scattering and with one isotope of each element, but is held at 0.12 W/(m K).", "By the fitted force constants, the lowest optical mode at Γ is 24 cm⁻¹, moving the atoms mostly perpendicular to c, with 56% of its kinetic energy on Ag (29% on Ag1 and 27% on Ag2) and 40% on Te (35% on Te1); and the lowest mode of the waves that double the cell, at Z, is 20 cm⁻¹, moving the atoms mostly perpendicular to c, with 51% of its kinetic energy on Te (28% on Te2 and 23% on Te1), 24% on Ag (21% on Ag2) and 21% on In (12% on In3). Under 40 cm⁻¹ the fit can be off by tens of cm⁻¹, and can hide a weak instability. A mode can be low because its atoms are heavy, so these shares needn't show which atom is held most loosely.", "A separate calculation of its harmonic spectrum, by frozen waves, found no imaginary mode at its own wavevectors."]}, "run_times": {"this_property": ["Drawing of randomly displaced supercells: 1 s on 4 vCPUs (AMD EPYC).", "r²SCAN+rVV10 single point, 74 runs: from 41 s (80 atoms, 2 k-points) to 16 min (80 atoms, 2×2×2 k-mesh) on 4 vCPUs, summing to 3.1 h.", "r²SCAN+rVV10 single point, 10 runs: from 11 s (48 atoms, 6 k-points) to 32 s (64 atoms, 6 k-points) on 16 vCPUs (AMD EPYC), summing to 3.6 min.", "r²SCAN+rVV10 single point, 6 runs: from 3 s (64 atoms, 4 k-points) to 4 s (80 atoms, 6 k-points) on one H100 GPU, summing to 21 s.", "r²SCAN DFPT permittivity and Born charges with their ground state (16 atoms, 64 k-points, further k-points of its own for the field's response): 5.9 min on 16 vCPUs (AMD EPYC).", "phono3py and FourPhonon, phonon Boltzmann transport with three-phonon scattering and randomly sampled four-phonon processes, after a fit of force constants to given forces (16 atoms, 405 three-phonon q-points): 4.1 min on 16 vCPUs (AMD EPYC).", "Together these used 16 vCPU-hours and 21 s of an H100."]}}